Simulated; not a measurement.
{"formula": "BaMg3TiN4", "space_group": "Cm", "property": "piezoelectric response", "method": {"name": "r²SCAN, from the Berry phases and stresses of strained cells, the Born charges and the vibrations at Γ, at 0 K", "program": "dft", "known_error": "In our tests of r²SCAN on three crystals like wurtzite, d₃₃ was 2 to 20% from the measured one, and a soft crystal's coefficients, or those whose electrons' and atoms' parts largely cancel, can be much further off."}, "notes": ["The coefficients are the independent ones of one domain, in Voigt's notation, with x along a and y in the plane of a and b. e is for a held strain, and d for a free crystal. Both change sign in the inverted crystal.", "The remaining notes are on the crystal's structure and ground state.", "The gap in r²SCAN is typically 20 to 30% too narrow, by our tests."], "values": {"largest_longitudinal_e_C_per_m2": 0.33, "largest_longitudinal_d_pC_per_N": 2.7, "largest_shear_d_pC_per_N": 4.2, "size_of_hydrostatic_d_pC_per_N": 0.9, "largest_longitudinal_g_mV_m_per_N": 19.8, "largest_thickness_coupling_k2_percent": 0.4, "largest_shear_thickness_coupling_k2_percent": 0.7, "largest_clamped_film_e31f_C_per_m2": 0.41, "largest_harvesting_figure_GPa": 1.3, "e_C_per_m2": {"e11": -0.11, "e12": 0.2, "e13": -0.16, "e15": -0.11, "e24": -0.24, "e26": 0.13, "e31": -0.1, "e32": 0.18, "e33": -0.19, "e35": -0.07}, "d_pC_per_N": {"d11": -0.9, "d12": 1.7, "d13": -1.4, "d15": -1.6, "d24": -3.2, "d26": 1.4, "d31": -0.8, "d32": 1.7, "d33": -1.6, "d35": -1.1}, "elastic_constants_GPa": {"C11": 181, "C12": 84.8, "C13": 59.9, "C22": 221, "C23": 79.2, "C33": 186, "C44": 73.1, "C55": 75.8, "C66": 84.9, "C15": 0.6, "C25": -2.5, "C35": -11.7, "C46": -3.7}}, "structure": {"cell": {"a": 11.807, "b": 3.516, "c": 8.434, "beta": 134.28}, "sites": [["Ba", "2a", 0, 0, 0], ["Mg", "2a", 0.1848, 0, 0.5553], ["Mg", "2a", 0.3748, 0, 0.1948], ["Mg", "2a", 0.651, 0, 0.8303], ["Ti", "2a", 0.8204, 0, 0.4572], ["N", "2a", 0.2541, 0, 0.8546], ["N", "2a", 0.4044, 0, 0.6183], ["N", "2a", 0.62, 0, 0.3696], ["N", "2a", 0.7781, 0, 0.1967]], "relaxed_in": "r²SCAN", "starting_structure": "a calculated one, made by putting other elements into a structure from the Materials Project or the Crystallography Open Database and relaxing it with the learned potential PET-OMat"}, "ground_state": {"method": "r²SCAN", "program": "dft", "energy_above_hull_meV_per_atom": 0, "magnetic_order": "none"}, "notes_on_the_results": {"notes": ["The longitudinal e is largest in size along (x, y, z) = (0.63, 0.00, 0.77), at −0.33 C/m². Of that, +0.02 comes from the electrons with the atoms held, and −0.35 from the atoms' shifts.", "A plate's most nearly longitudinal thickness vibration has a coupling k² of up to 0.4%, with the plate's normal along (x, y, z) = (0.58, 0.00, 0.81). Along it, the static permittivity with the cell held is 14.9, and the stiffness against stretching is 183 GPa. A shear thickness vibration's k² is up to 0.7%, with the normal along (x, y, z) = (0.73, 0.50, 0.48). Its motion is along (x, y, z) = (−0.01, −0.59, 0.81), with an e of 0.25 C/m² in size and a stiffness at zero field of 67.2 GPa. The static permittivity along that normal is 15.9.", "In a film that its substrate holds in the plane, the transverse coefficient e₃₁,f, which is the charge on its faces for a stretch in the plane, is up to 0.41 C/m² in size, with the film's normal along (x, y, z) = (0.66, 0.00, 0.75). With that normal, e₃₁,f is +0.41 C/m² for a stretch along (x, y, z) = (0.00, 1.00, 0.00), against +0.02 for one across that. Of the +0.41, −0.18 comes from the electrons with the atoms held, and +0.59 from the atoms' shifts, to which the vibration at 572 cm⁻¹ (79% N and 14% Ti, by kinetic energy) gives +0.32. The harvesting figure e₃₁,f²/ε is up to 1.3 GPa, with the normal along (x, y, z) = (0.64, 0.00, 0.77), where the film's relative permittivity is 15.1.", "In size, the largest longitudinal d is 2.7 pC/N, along (x, y, z) = (0.63, 0.00, 0.78). The largest voltage coefficient g of a plate with electrodes on its faces, which is d over the free crystal's permittivity, both along its normal, is 19.8 mV m/N, along (x, y, z) = (0.60, 0.00, 0.80). The largest shear coefficient of any cut is 4.2 pC/N in size, with the field along (x, y, z) = (0.64, 0.64, 0.43), and the shear in a plane that contains the field. The hydrostatic coefficient, which is the polarisation that an equal pressure on all sides gives, is 0.9 pC/N in size."]}, "run_times": {"this_property": ["r²SCAN DFPT Γ-point phonons, permittivity and Born charges with their ground state (9 atoms, 144 k-points, further k-points of its own for the field's response): 22 s on 16 vCPUs (AMD EPYC).", "r²SCAN single point with Berry-phase polarisation, 5 runs (9 atoms, 7×7×7 k-mesh): 23 to 39 s each on 4 vCPUs (AMD EPYC), summing to 2.5 min.", "r²SCAN single point with Berry-phase polarisation, 4 runs (9 atoms, 7×7×7 k-mesh): 12 to 15 s each on 16 vCPUs (AMD EPYC), summing to 53 s.", "Together these used 30 vCPU-minutes."]}}